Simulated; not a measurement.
{"formula": "TiGeO4", "space_group": "P2_1/c", "property": "point defect", "of": {"defect": "interstitial Ti"}, "method": {"name": "HSE06 supercell at one k-point, with the atoms held where r²SCAN left them after a search in PBEsol, and corrected for its size", "program": "VASP 6.6.1, with our DFT code for the band gap and the permittivities, and pydefect 0.10.1 for the correction"}, "notes": ["Charges from +4 to +2 were calculated, in a supercell of 96 atoms whose images lie 10.7 Å apart. There, at one mean-value k-point, away from Γ, VASP relaxed eight defect structures with PBEsol, and then, with r²SCAN, the best at each charge that the defect held. A relaxation stops, often at its first step in the second functional, once it is predicted to gain under 4 meV more in the first or 8 meV in the second, and that gain is counted. One that runs out of steps may have up to 50 meV left. The size correction (after Kumagai and Oba) uses a static permittivity of 33 to 188 by axis.", "VASP then ran HSE06 on four of the defect's structures and on the perfect cell, with the atoms held. Those are the states that were stable in r²SCAN or might become so, with any other spin that lay lowest in PBEsol but that neither of the two could hold, and the hybrid hasn't tested any other charge. The valence-band top is the perfect cell's highest level, moved by r²SCAN's step from its k-point to the true top, and the gap of 3.2 eV is HSE06's by our DFT code.", "Where Ti has a partly filled d or f shell, its levels are less sure, since its structures and spins come from semilocal functionals, and a hybrid too can misplace such a shell.", "Each charge's spin was chosen at a k-point that splits degenerate levels, and in PBEsol unless another came close there, so a higher one may be the true one. Only its likeliest places were calculated, so a lower one may have been missed. Only the nearest neighbours are listed, so longer bonds may be left out.", "In such a compound of Ti, HSE06's gap may be too wide as well as too narrow, and the levels' depths err with it.", "The remaining notes are on the crystal's structure and ground state.", "The gap in r²SCAN is typically 20 to 30% too narrow, by our tests."], "caution": "Some of these results are doubtful; see the notes after them.", "values": {"host_band_gap_eV": 3.22, "stable_charges": null, "transition_levels": [{"charges": "+4/+3", "above_valence_band_eV": 2.7, "below_conduction_band_eV": 0.52}, {"charges": "+3/+2", "above_valence_band_eV": null, "below_conduction_band_eV": null}, {"charges": "+2/+1", "above_valence_band_eV": null, "below_conduction_band_eV": null}, {"charges": "+1/0", "above_valence_band_eV": null, "below_conduction_band_eV": null}]}, "structure": {"cell": {"a": 5.373, "b": 4.492, "c": 5.347, "beta": 113.47}, "sites": [["Ti", "2a", 0, 0, 0], ["Ge", "2d", 0.5, 0, 0.5], ["O", "4e", 0.1603, 0.1864, 0.3554], ["O", "4e", 0.3534, 0.7023, 0.6571]], "relaxed_in": "r²SCAN", "starting_structure": "a calculated one from the Alexandria database"}, "ground_state": {"method": "r²SCAN", "program": "our DFT code", "energy_above_hull_meV_per_atom": 46, "magnetic_order": "none"}, "notes_on_the_results": {"notes": ["As the Fermi level rises through the gap, the defect's charge seems to go from +4 to +3, then +2, then +1, then 0. (+4/+3) lies 2.70 eV above the valence-band top and 0.52 eV below the conduction-band bottom. (+3/+2) isn't settled: at a charge of +2, a further electron may well be held like the one before it, but this method can't show by how much. (+2/+1) isn't settled: at a charge of +2, a further electron may well be held like the one before it, but this method can't show by how much. (+1/0) isn't settled: at a charge of +1, a further electron may well be held like the one before it, but this method can't show by how much. It isn't known whether the defect can turn negative.", "Counting from the valence-band top, the study from r²SCAN's energies, in the same gap, has (+4/+3) at 2.73 eV; (+3/+2) unsettled at 3.15 eV; (+2/+1) not settled; (+1/0) not settled. That study's energy at a charge of +3 isn't plain r²SCAN's, whose self-interaction tends to spread a carrier. The trapped electron's energy is taken from its orbital, as calculated in the same structure without that carrier. Not all of that study's levels are settled.", "At a charge of +4, it has 6 O at 1.85 to 2.08 Å. At a charge of +3, with one unpaired electron and 90% of the atoms' spin on two Ti, it has 6 O at 1.88 to 2.07 Å.", "At a charge of +2, HSE06 leaves a force of 0.9 eV/Å, net of any in the perfect cell, on an atom of a localised state that misses being stable by 0.13 eV, so that state might gain up to some tenths of an eV by relaxing. With self-interaction taken out, the study in r²SCAN traps an electron 0.49 eV from the conduction-band bottom, at a charge of +3. Methods can differ by half an eV or more on such a carrier, even on one structure.", "These further numbers aren't settled. By HSE06's own states, at +4, +3 and +2, (+3/+2) lies 0.12 eV inside the conduction band."], "on_the_method": {"known_error": "This sort of defect wasn't checked systematically, but donors' levels deeper than 0.1 eV were 0.3 eV from measured ones on average, and anion vacancies' 0.5 eV."}}, "run_times": {"this_property": ["Our DFT code, r²SCAN single point (12 atoms, 72 k-points): 7 s on 4 vCPUs (Intel Xeon).", "Our DFT code, HSE06 single point with band energies (12 atoms, 90 k-points, bands at 1 k-point): 43 s on 16 vCPUs (Intel Xeon).", "Our DFT code, r²SCAN single point with band energies (12 atoms, 160 k-points, bands at 4 k-points): 13 s on 4 vCPUs (Intel Xeon).", "Our DFT code, r²SCAN DFPT Γ-point phonons, permittivity and Born charges with their ground state (12 atoms, 120 k-points, further k-points of its own for the field's response): 38 s on 16 vCPUs (AMD EPYC).", "Our DFT code, r²SCAN DFPT Γ-point phonons with their ground state (12 atoms, 480 k-points): 62 s on 16 vCPUs (AMD EPYC).", "pydefect, finite-size charge corrections, 23 runs: 2 to 4 s each on 4 vCPUs, summing to 62 s.", "Its runs, timed or not, include those on the perfect crystal, and the semilocal search for the defect's structures."]}}